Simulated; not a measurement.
{"formula": "V2MnRh3", "space_group": "Cmmm", "property": "Bader charges", "method": {"name": "r²SCAN, with Bader's analysis of the density", "program": "our DFT code", "known_error": "In our tests on over 100 crystals, our DFT code's and VASP's mean charges of an element differed by 0.01 e in the median, and by about 0.3 e at most, in perchlorates, where our DFT code's match a calculation with all the electrons."}, "notes": ["Sites are numbered by element in the order of the structure's list, and are given only where an element's atoms differ by 0.05 e or more.", "A Bader charge is not an oxidation state: in a salt it's usually smaller, and in an alloy it also counts how the atoms share the space.", "Our own script averages the atoms' charges, and gives any maximum of the density on a bond between two like atoms of a non-metal or metalloid to those atoms.", "Electrons between the atoms, as in an electride, count as an atom's unless the density has a maximum there.", "The remaining notes are on the crystal's structure and ground state.", "r²SCAN can give a metal moments that are too large, or that the real one lacks, and can choose the wrong order."], "structure": {"cell": {"a": 3.91, "b": 11.738, "c": 3.561}, "sites": [["V", "4i", 0, 0.3326, 0], ["Mn", "2a", 0, 0, 0], ["Rh", "2c", 0.5, 0, 0.5], ["Rh", "4j", 0, 0.1683, 0.5]], "relaxed_in": "r²SCAN", "starting_structure": "a calculated one from the Alexandria database"}, "values": {"mean_charges_e": {"V": 1.12, "Mn": 0.64, "Rh": -0.96}, "charges_of_unlike_sites_e": {"Rh1": -0.92, "Rh2": -0.98}, "mean_basin_volumes_Å3": {"V": 9.8, "Mn": 10.7, "Rh": 17.1}}, "ground_state": {"method": "r²SCAN", "program": "our DFT code", "energy_above_hull_meV_per_atom": 13, "magnetic_order": "ferrimagnetic"}, "run_times": {"this_property": ["Our DFT code, r²SCAN single point with Bader charges (6 atoms, 1,080 k-points, spin-polarised): 1.7 min on 4 vCPUs (AMD EPYC)."]}}